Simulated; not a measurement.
{"formula": "Na3NiCo3O8", "space_group": "R-3m", "property": "effective masses", "method": {"name": "r²SCAN+U without spin–orbit coupling or phonons, as the bare bands' conductivity masses, averaged over each edge's carriers at 300 K", "program": "The DFT code and BoltzTraP2 26.3.1"}, "notes": ["A carrier's mass is the harmonic mean over directions.", "The distance to the next band is the least at one k-point, among the states within 0.1 eV of the edge.", "Coordinates of k are in the reciprocal axes of the conventional cell.", "The remaining notes are on the crystal's structure and ground state.", "In a compound of low-spin Fe, Co or Ni without moments, the gap in r²SCAN+U can be too wide as well as too narrow."], "caution": "Some of these results are doubtful; see the notes after them.", "values": {"electron_mass_mₑ": 1.4, "electron_masses_by_direction_mₑ": {"in the ab plane": 1.2, "along c": 2.3}, "electron_density_of_states_mass_mₑ": 3.0, "effective_density_of_conduction_states_at_300_K_per_cm3": 1.3e+20, "conduction_bottom_at": "zone-boundary point k = (0, 0.5, 1)", "distance_to_the_next_conduction_band_eV": 0.44, "hole_mass_mₑ": 4.5, "hole_masses_by_direction_mₑ": {"in the ab plane": 4.9, "along c": 3.8}, "hole_density_of_states_mass_mₑ": 13, "effective_density_of_valence_states_at_300_K_per_cm3": 1.2e+21, "valence_top_at": "near k = (0.02, 0.32, 1.35)", "distance_to_the_next_valence_band_eV": 0.07}, "structure": {"cell": {"a": 5.668, "c": 15.905}, "sites": [["Na", "9d", 0.5, 0, 0.5], ["Ni", "3a", 0, 0, 0], ["Co", "9e", 0.5, 0, 0], ["O", "6c", 0, 0, 0.2701], ["O", "18h", 0.1637, 0.8363, 0.0615]], "relaxed_in": "r²SCAN+U (U = 2.4 eV on Ni and 2.3 eV on Co)", "starting_structure": "a calculated one, made by putting other elements into a structure from the Materials Project or the Crystallography Open Database and relaxing it with the learned potential PET-OMat"}, "ground_state": {"method": "r²SCAN+U", "program": "dft", "energy_above_hull_meV_per_atom": 0, "magnetic_order": "none"}, "notes_on_the_results": {"notes": ["The gap of these bands, 1.47 eV, is well under HSE06's with spin–orbit coupling, 2.62, but HSE06 can overstate the gaps of such compounds, so either may be the nearer."], "on_the_method": {"known_error": "We have no test on bands as narrow as its holes', whose masses depend strongly on the functional and the U, and whose real carriers often hop as small polarons."}}, "run_times": {"this_property": ["r²SCAN+U single point with band energies, 2 runs (15 atoms, 320 k-points): 8 s (bands at 1 k-point) and 12 s (bands at 49 k-points) on 4 vCPUs (Intel Xeon).", "r²SCAN+U single point with band energies, 4 runs (15 atoms, 320 k-points): from 9 s (bands at 268 k-points) to 23 s (bands at 320 k-points) on 16 vCPUs, summing to 55 s.", "BoltzTraP2, band interpolation and Boltzmann transport (15 atoms, 7 bands, 490 irreducible k-points): 8 s on 4 vCPUs (AMD EPYC).", "Together these used 17 vCPU-minutes."]}}